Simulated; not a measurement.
{"step": "SiClOCH3* → CH3O* + SiCl*", "face": "HfSi(210)", "about": "Part of a network of reactions for the thermal atomic layer deposition of HfSi on itself. The slab was cut from the crystal at rev-vdW-DF2's lattice (a = 6.878, b = 3.778, c = 5.234 Å), and is 6.0 Å thick, with its lowest 42% of atoms held and Si outermost. In rev-vdW-DF2 it had the lowest surface energy of 39 endings of 9 low-index faces that aren't polar, each in its smallest cell, at chemical potentials midway between those of the film's equilibria with its two neighbouring solids. In rev-vdW-DF2's tests of this slab with Cl, CO and an adatom, a finer k-mesh than the energies' moved an energy of adsorption by up to 0.004 eV (0.2%), a wider cell (where the site was the same) by 0.009 eV (0.5%), and more held layers by 0.07 eV (4.1%), where the percentages are of those energies' mean size.", "method": "Plane-wave PAW DFT in our DFT code. rev-vdW-DF2 made the structures and vibrations, from starts that learned potentials proposed, and r²SCAN+rVV10, optB88-vdW and RPBE are single points on those structures. optB88-vdW is close kin to rev-vdW-DF2, so their agreement shows little, and RPBE has no dispersion, so it binds large fragments too weakly. A star marks what is adsorbed. Each fragment is alone in its cell on a clean face, where a film that grows is crowded and rough. Energies are electronic, with no zero-point energy unless they say so. The slab is Hf24Si24, with its lowest 20 atoms held, in a cell of 1.07 nm² by 22.5 Å, with a dipole correction. Its k-mesh is 2×2 shifted for structures and 3×3 for energies, which are extrapolated from a Gaussian smearing of 0.2 eV. Each energy had a search for lower electronic states. rev-vdW-DF2's also tested for a magnet, and the other methods have spin only where it found one. Wavenumbers are with the slab held still, so by the reduced mass the stretch of a bond to one of its atoms is too low, by up to about half where that atom is much the lighter. Reactants and products are each at their lowest found, and apart, from runs that aren't among those timed here. Atoms count as bonded within 1.22 times the sum of their covalent radii plus 0.1 Å, and hollows of different stacking aren't told apart.", "search": "The learned potential PET-MAD began 18 scans and 40 guesses with the bonds half made, and refined the lowest, which it also tried at 24 other places. Another learned potential climbed from 32 copies of the lowest tops. DFT tried 4 of the lowest paths, and a lower one may exist. Moves between sites and conformers are taken to be faster than the step. One calculator jumped between all these structures, which is the likely cause of any warning on its trajectory's energy.", "known_errors": ["Against 15 barriers of small molecules on Ru, Rh, Ir and NiAl, derived from measurements (three are those of functionals that match molecular beams, one of them RPBE), the mean absolute error was 0.41 eV (46% of the mean size) in rev-vdW-DF2, 0.50 (55%) in r²SCAN+rVV10, 0.35 (39%) in optB88-vdW and 0.16 (18%) in RPBE. On average rev-vdW-DF2 put the 7 from the gas 0.56 eV (77%) too low, the 5 splittings on the surface 0.29 eV (31%) too low and the 3 recombinations 0.28 eV (22%) too high. In rev-vdW-DF2, 29 differences between them of over 0.2 eV (0.87 on average) were 58% off, and 86% had the right sign. So rev-vdW-DF2 missed our pass mark (0.2 eV and 25%, with differences under 50% off and 85% right in sign). RPBE met it. Trends between faces are barely tested. No measured case had a halogen, a precursor or a large ligand, or was on Mo or a silicide.", "A random 162 steps were searched again on PET-MAD alone, about three times as hard and from another seed. In rev-vdW-DF2 its top was over 0.1 eV lower (about 14% of a typical barrier) in 24, and that much higher in 11. Only 10 of the lower ones were converged saddles that lead to the products, and those were at most 0.5 eV lower.", "As a test of the program alone, VASP made r²SCAN+rVV10 single points on the same structures for 1099 steps of smaller fragments without spin. Its barriers differed from our DFT code's by a mean 0.004 eV (0.6% of their mean size), and by at most 0.03."], "outcome": "The top is a saddle that was converged on DFT's forces, with a negative curvature along its mode. DFT relaxations from its two sides gave the structures before and after it. Those could stop at 0.05 eV/Å, so either may be a shelf and no true minimum.", "top_above_the_reactants_eV": {"rev-vdW-DF2": 0.56, "r²SCAN+rVV10": 0.55, "optB88-vdW": 0.54, "RPBE": 0.28, "range": "0.28 eV, 58% of their mean size (0.02 eV without RPBE)"}, "reaction_energy_eV": {"rev-vdW-DF2": -0.01, "r²SCAN+rVV10": 0.07, "optB88-vdW": -0.05, "RPBE": -0.25, "range": "0.32 eV, of values near zero (0.12 eV without RPBE)", "signs": "differ"}, "rates": {"about": "By transition-state theory, at kT/h over the highest in free energy of the top and the two sides, with no tunnelling, diffusion or count of equivalent paths. Where two fragments meet, a constant is per site, and is to be multiplied by both coverages. The adsorbate's atoms vibrate harmonically on a rigid slab, with imaginary modes and those under 50 cm⁻¹ raised to that, which understates the entropy of what is loosely bound.", "°C": [200, 300, 400], "forward": {"rev-vdW-DF2_zero_point_change_to_the_top_eV": -0.02, "rev-vdW-DF2_prefactor_over_the_top_at_300_°C_per_s": "1.2e+13", "log10_rate_constant_per_s": {"rev-vdW-DF2": [7.3, 8.3, 9.1], "r²SCAN+rVV10": [7.4, 8.4, 9.1], "optB88-vdW": [7.5, 8.5, 9.2], "RPBE": [10.3, 10.8, 11.2], "range": [3.0, 2.5, 2.1], "range_without_RPBE": [0.2, 0.2, 0.1]}}, "backward": {"rev-vdW-DF2_zero_point_change_to_the_top_eV": 0.0, "rev-vdW-DF2_prefactor_over_the_top_at_300_°C_per_s": "2.2e+12", "log10_rate_constant_per_s": {"rev-vdW-DF2": [6.3, 7.4, 8.1], "r²SCAN+rVV10": [7.2, 8.1, 8.7], "optB88-vdW": [6.0, 7.1, 7.9], "RPBE": [6.8, 7.7, 8.4], "range": [1.2, 1.0, 0.8], "range_without_RPBE": [1.2, 1.0, 0.8]}}}, "in_rev-vdW-DF2": {"apart": {"SiClOCH3*": "O to 1 Hf; Si to 3 Hf and 1 Si; Cl to 1 Hf", "CH3O*": "O to 1 Hf", "SiCl*": "Si to 2 Hf and 1 Si; Cl to 1 Hf"}, "along_the_path": {"before": {"eV_against_the_top_on_the_structures_mesh": -0.47, "parting_O5–Si6_Å": 1.78, "bonded": "O to 1 Hf; Si to 2 Hf and 1 Si"}, "top": {"eV_against_the_top_on_the_structures_mesh": 0.0, "parting_O5–Si6_Å": 2.53, "bonded": "O to 1 Hf; Si to 2 Hf and 1 Si"}, "after": {"eV_against_the_top_on_the_structures_mesh": -0.05, "parting_O5–Si6_Å": 3.16, "bonded": "O to 1 Hf; Si to 3 Hf and 1 Si"}}, "at_the_top": {"bonds_to_the_slab_Å": {"O5–Hf(s)": [1.97], "Si6–Si(s)": [2.34], "Si6–Hf(s)": [2.54, 3.05]}, "own_bonds_Å": {"C1–H2": 1.1, "C1–H3": 1.1, "C1–H4": 1.1, "C1–O5": 1.41, "Si6–Cl7": 2.08}, "bader_charge_e": -0.77, "bader_charges_e": {"C1": 0.52, "H2": 0.01, "H3": 0.01, "H4": 0.02, "O5": -1.17, "Si6": 0.56, "Cl7": -0.73}, "work_function_eV": {"clean": 4.4, "with_it": 4.38}, "d_band_centre_of_the_bonded_atoms_when_clean_eV": 1.42, "largest_move_of_a_slab_atom_Å": 0.32, "wavenumbers_cm-1": "130i 33 56 65 105 137 162 170 208 246 423 544 1084 1131 1140 1419 1430 1438 2895 2960 2990", "structure_Å": "C1 0.00 0.00 3.01; H2 0.15 -1.07 3.22; H3 0.99 0.49 2.92; H4 -0.55 0.45 3.86; O5 -0.73 0.17 1.82; Si6 -2.91 -1.05 1.45; Cl7 -3.38 -0.62 3.43; Hf(s) -0.77 0.44 -0.13; Hf(s) -2.87 -2.11 -0.86; Si(s) -3.61 0.61 -0.05"}}, "run_times": ["a search for a fragment's poses with the learned potential PET-MAD (55 atoms): 235 s on 16 vCPUs (Intel Xeon).", "a search for a step's saddles with the learned potential PET-MAD (55 atoms): 934 s on 16 vCPUs (AMD EPYC).", "rev-vdW-DF2 search for a saddle and its ends in our DFT code, with the learned potential PET-MAD choosing the steps, 2 runs (55 atoms): 450 to 704 s each on 16 vCPUs (AMD EPYC, Intel Xeon).", "rev-vdW-DF2 relaxation of a slab in our DFT code (48 atoms): 69 s on 16 vCPUs (Intel Xeon).", "rev-vdW-DF2 single point on a slab in our DFT code, with a search for lower electronic states, 3 runs (48 to 55 atoms): 25 to 607 s each on 16 vCPUs (Intel Xeon).", "r²SCAN+rVV10 single point on a slab in our DFT code, with a search for lower electronic states, 2 runs (48 to 55 atoms): 90 to 132 s each on 16 vCPUs (AMD EPYC).", "optB88-vdW single point on a slab in our DFT code, with a search for lower electronic states, 2 runs (48 to 55 atoms): 50 to 101 s each on 16 vCPUs (AMD EPYC, Intel Xeon).", "RPBE single point on a slab in our DFT code, with a search for lower electronic states, 2 runs (48 to 55 atoms): 24 to 32 s each on 16 vCPUs (AMD EPYC).", "searches for saddles and their ends with a learned potential, and not DFT (55 atoms): 30 s on one shared H100.", "rev-vdW-DF2 force constants of an adsorbate by finite differences in our DFT code, 2 runs (55 atoms): 265 to 449 s each on 16 vCPUs (Intel Xeon)."]}